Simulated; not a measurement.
{"material": "amorphous SiO₂/largely crystalline HfO₂ with an oxide layer of 75% Po and 25% Ra", "family": "dipole layers between amorphous silica and largely crystalline hafnia", "design": {"dopant": "Ra", "codopant": "Po", "share": 75}, "added_cations_1e14_per_cm2": {"Po": 5.44, "Ra": 1.81}, "method": "Learned potentials made this structure. NEP89 quenched the two films, and PET-MAD relaxed them, and then, with every mass set to 25 u, melted the middle of the stack at 5000 K, held it at 3200 K for 4.5 ps, cooled it to 1400 K in 9 ps and then to 100 K, and relaxed it. r²SCAN at 500 eV (PAW, Γ point, dipole correction) then relaxed it for up to 12 steps, towards 0.12 eV/Å. Atoms tagged 0 stayed where the potentials put them, and those tagged 2 moved as one body. The undoped stacks' and crystalline oxides' values were calculated beforehand in the DFT code, with the same PAW files. A threshold shift is the vacuum step of a blank, which is the same stack with a layer of HfO₂, less this stack's.", "check_against_measurements": "This method missed its check: for six elements, differences between mean shifts were 0.32 V off, where 0.25 was allowed and predicting no change gives 0.44. That supports a large change's direction, and not its size. The other quantities are unchecked. No measured shift was compared for Po. No measured shift was compared for Ra.", "limits": "There is no silicon channel, gate metal or fixed charge, and the layer was put at the interface by hand. The potentials have no explicit long-range electrostatics. PET-MAD's energies favour large dipoles more than r²SCAN's do, so it probably exaggerates differences between layers. The slab's free faces can set its gap. The melt's height is fixed by an assumed volume for each oxide, which the added thickness mostly repeats.", "note": "This is one small glass. Its step scatters from glass to glass by 0.6 to 1.2 V, depending on the layer, so only the mean of many is a prediction. A state's shares are as the DFT code divides it among the atoms, and another division would give other shares.", "zero_of_the_shifts": "The blank only adds HfO₂ to HfO₂, which should shift nothing, yet its vacuum step lies 0.26 ± 0.05 V from that of the stack with no layer, for an unknown cause. So the zero of these shifts is unsure by about that much, and those from the blank were mostly more negative than the measured ones.", "threshold_shift_of_all_cells_V": {"mean": -1.266, "standard_error": 0.074, "cells": 126, "mean_from_the_stack_with_no_layer": -0.997}, "r2SCAN": {"vacuum_step_hafnia_less_silica_eV": -0.242, "slab_gap_eV": 2.171, "highest_filled_state_shares": {"O": 0.95, "Si": 0.0, "Hf": 0.04, "Ra": 0.0, "Po": 0.0}, "lowest_empty_state_shares": {"O": 0.49, "Si": 0.01, "Hf": 0.01, "Ra": 0.01, "Po": 0.49}, "threshold_shift_V": -1.377, "largest_force_left_eV_per_angstrom": 0.237, "dopants": {"Po": {"effective_coordination_number": 4.43, "oxygen_bond_angstrom": 2.155, "share_of_its_oxygens_on_Si": 0.26, "share_of_its_oxygens_on_Hf": 0.58}, "Ra": {"effective_coordination_number": 5.77, "oxygen_bond_angstrom": 2.821, "share_of_its_oxygens_on_Si": 0.15, "share_of_its_oxygens_on_Hf": 0.77}}, "Si_O_Si_bridges": 45, "oxygens_on_one_Si": 6, "O_O_bonds": 0}, "structure_from_the_learned_potentials": {"cell_angstrom": [10.5, 10.5, 30.0], "elements": "O O O O O O Si Si O Si Si O Si Si O O O Si O O O O O Si O Si O O O O O O Si O O Si Si Si O Si O O O O Si O O O Si O O Si Si Si O Si O O O Si O Si O O O Si O O O Si O O O Hf O Hf O O Hf O O O O O Hf Hf O O O O O O Hf O Hf O O O O Hf O O O O O O Hf Hf Hf Hf O O Hf O O O Hf Hf O O O Hf O O O Hf Hf Hf O Hf O O O Hf Hf O O Hf O O O O O Hf Ra O Po O Po O Po O O O Po O O Ra O O O O O Po O Po", "tags": "0100101101011100000011111000011001011101100101010000111000100011111111112112211222121222121121121111222111121211222221222121222221211211121121111111111111111111111111", "positions_angstrom": [[6.141, 8.973, 7.533], [9.325, 2.596, 12.973], [9.391, 1.949, 9.293], [10.166, 5.298, 6.487], [1.085, 7.814, 10.061], [6.963, 2.756, 8.645], [8.338, 3.187, 9.391], [10.333, 10.338, 12.525], [1.742, 6.793, 5.715], [4.284, 9.246, 10.906], [8.683, 5.002, 7.093], [9.308, 0.379, 11.382], [9.713, 4.051, 13.591], [3.966, 6.863, 12.289], [5.403, 3.307, 6.687], [3.148, 7.397, 7.891], [1.824, 9.548, 8.216], [3.17, 6.574, 6.487], [3.683, 3.306, 8.665], [4.172, 9.455, 9.282], [5.804, 8.837, 11.35], [7.014, 1.161, 12.046], [9.247, 6.941, 10.761], [3.394, 3.383, 10.268], [4.551, 6.351, 10.879], [0.199, 6.823, 6.237], [8.494, 9.266, 6.809], [4.538, 7.1, 5.758], [6.724, 8.22, 5.237], [3.368, 1.959, 13.352], [3.506, 9.553, 17.412], [7.877, 6.436, 6.871], [0.592, 8.653, 8.803], [0.865, 4.178, 13.384], [10.077, 9.801, 9.286], [9.058, 0.417, 9.771], [0.161, 7.494, 11.324], [6.324, 8.306, 12.813], [7.638, 0.006, 9.047], [8.162, 6.188, 11.694], [9.095, 4.162, 15.088], [3.407, 5.007, 6.738], [8.854, 4.558, 8.666], [0.871, 6.338, 12.133], [5.357, 8.448, 6.176], [8.933, 5.146, 12.658], [4.016, 9.436, 6.518], [3.316, 7.738, 20.9], [8.147, 7.855, 6.027], [7.968, 3.675, 6.407], [6.979, 1.038, 6.7], [7.304, 10.127, 7.52], [2.783, 1.151, 12.096], [5.514, 5.259, 10.209], [6.693, 9.473, 13.832], [4.506, 4.257, 7.654], [0.11, 7.644, 7.639], [5.345, 5.358, 8.567], [7.586, 7.323, 12.688], [3.329, 9.028, 7.966], [9.567, 7.525, 5.259], [6.842, 2.643, 7.035], [7.968, 3.338, 10.94], [1.328, 0.484, 12.364], [3.255, 8.215, 11.713], [7.818, 2.538, 12.331], [2.259, 4.393, 10.935], [1.03, 3.46, 16.22], [6.993, 5.634, 10.723], [1.778, 5.054, 12.337], [3.122, 5.687, 13.045], [2.792, 1.962, 10.696], [10.349, 3.566, 24.761], [3.291, 9.19, 19.535], [10.159, 9.908, 16.841], [10.348, 10.256, 23.235], [5.098, 9.138, 22.948], [6.815, 5.237, 21.051], [5.147, 6.645, 20.666], [5.097, 6.416, 22.749], [5.098, 3.886, 22.939], [6.846, 3.567, 24.758], [1.854, 5.492, 18.999], [8.598, 9.141, 22.943], [5.16, 1.594, 20.601], [6.848, 5.005, 23.229], [10.35, 6.372, 24.701], [10.346, 1.123, 24.712], [5.044, 2.83, 18.933], [1.597, 9.136, 22.944], [10.363, 5.346, 21.144], [3.403, 5.236, 21.079], [1.597, 7.664, 24.332], [3.258, 0.032, 21.051], [3.397, 4.125, 19.295], [8.599, 3.891, 22.946], [6.844, 3.099, 13.557], [1.548, 8.193, 19.053], [8.484, 5.27, 18.997], [6.939, 9.215, 19.456], [5.106, 1.165, 22.751], [8.598, 6.418, 22.746], [3.345, 8.812, 24.763], [10.293, 2.437, 20.452], [10.396, 10.45, 21.119], [5.102, 0.114, 19.192], [6.83, 4.098, 18.936], [1.598, 2.417, 24.337], [8.634, 6.487, 20.597], [5.097, 7.665, 24.335], [7.399, 1.054, 15.377], [2.604, 1.437, 16.43], [10.35, 5.003, 23.229], [3.348, 6.369, 24.704], [1.602, 6.413, 22.746], [10.346, 8.813, 24.759], [3.348, 10.25, 23.234], [10.27, 9.261, 19.42], [6.847, 6.373, 24.704], [6.848, 8.814, 24.761], [8.599, 1.171, 22.752], [1.576, 1.528, 20.656], [1.6, 3.884, 22.942], [1.402, 0.238, 19.013], [3.349, 3.564, 24.76], [3.349, 5.002, 23.23], [8.597, 7.668, 24.331], [5.099, 2.419, 24.334], [3.35, 1.122, 24.704], [8.651, 1.41, 20.686], [1.594, 1.164, 22.754], [6.919, 7.764, 20.855], [5.084, 8.114, 19.132], [6.848, 10.256, 23.236], [7.3, 3.329, 15.848], [3.353, 2.598, 20.827], [3.543, 4.427, 17.093], [8.598, 2.418, 24.338], [6.804, 0.031, 21.1], [2.548, 7.536, 15.63], [6.852, 1.124, 24.712], [4.4, 10.026, 15.135], [10.299, 7.79, 20.795], [1.53, 6.596, 20.626], [4.954, 6.796, 16.66], [8.616, 8.038, 18.945], [5.165, 0.455, 17.053], [7.82, 2.777, 17.654], [2.43, 9.49, 15.597], [9.838, 0.034, 14.054], [0.767, 1.773, 17.464], [5.104, 7.318, 13.368], [10.48, 8.737, 12.318], [5.232, 2.541, 15.54], [5.694, 1.128, 13.698], [8.596, 0.08, 19.204], [6.648, 9.499, 17.236], [10.413, 5.72, 17.224], [4.887, 3.852, 10.786], [3.989, 0.082, 11.78], [5.112, 5.406, 19.053], [6.634, 4.866, 16.803], [1.881, 2.73, 18.849], [8.532, 9.804, 15.543], [7.024, 2.585, 20.456], [3.075, 3.322, 15.495]]}, "structure_after_r2SCAN": {"cell_angstrom": [10.5, 10.5, 30.0], "elements": "O O O O O O Si Si O Si Si O Si Si O O O Si O O O O O Si O Si O O O O O O Si O O Si Si Si O Si O O O O Si O O O Si O O Si Si Si O Si O O O Si O Si O O O Si O O O Si O O O Hf O Hf O O Hf O O O O O Hf Hf O O O O O O Hf O Hf O O O O Hf O O O O O O Hf Hf Hf Hf O O Hf O O O Hf Hf O O O Hf O O O Hf Hf Hf O Hf O O O Hf Hf O O Hf O O O O O Hf Ra O Po O Po O Po O O O Po O O Ra O O O O O Po O Po", "tags": "0100101101011100000011111000011001011101100101010000111000100011111111112112211222121222121121121111222111121211222221222121222221211211121121111111111111111111111111", "positions_angstrom": [[6.141, 8.973, 7.533], [9.224, 2.662, 12.946], [9.391, 1.949, 9.293], [10.166, 5.298, 6.487], [1.075, 7.81, 10.056], [6.963, 2.756, 8.645], [8.339, 3.189, 9.385], [10.306, 10.409, 12.533], [1.742, 6.793, 5.715], [4.248, 9.295, 10.907], [8.683, 5.002, 7.093], [9.271, 0.4, 11.379], [9.647, 4.123, 13.522], [3.915, 6.914, 12.268], [5.403, 3.307, 6.687], [3.148, 7.397, 7.891], [1.824, 9.548, 8.216], [3.17, 6.574, 6.487], [3.683, 3.306, 8.665], [4.172, 9.455, 9.282], [5.76, 8.892, 11.356], [6.928, 1.251, 12.014], [9.182, 7.095, 10.762], [3.349, 3.436, 10.251], [4.504, 6.404, 10.856], [0.199, 6.823, 6.237], [8.494, 9.266, 6.809], [4.538, 7.1, 5.758], [6.724, 8.22, 5.237], [3.389, 2.112, 13.225], [3.412, 9.815, 17.273], [7.877, 6.436, 6.871], [0.592, 8.653, 8.803], [0.806, 4.193, 13.288], [10.077, 9.801, 9.286], [9.056, 0.418, 9.773], [0.127, 7.572, 11.324], [6.26, 8.386, 12.832], [7.638, 0.006, 9.047], [8.11, 6.3, 11.68], [9.039, 4.313, 14.997], [3.407, 5.007, 6.738], [8.854, 4.558, 8.666], [0.8, 6.394, 12.131], [5.357, 8.448, 6.176], [8.916, 5.231, 12.57], [4.016, 9.436, 6.518], [3.244, 8.034, 20.726], [8.147, 7.855, 6.027], [7.968, 3.675, 6.407], [6.979, 1.038, 6.7], [7.304, 10.127, 7.52], [2.741, 1.237, 12.047], [5.479, 5.305, 10.216], [6.575, 9.562, 13.851], [4.506, 4.257, 7.654], [0.11, 7.644, 7.639], [5.345, 5.358, 8.567], [7.529, 7.396, 12.719], [3.329, 9.028, 7.966], [9.567, 7.525, 5.259], [6.842, 2.643, 7.035], [7.937, 3.408, 10.903], [1.294, 0.59, 12.388], [3.21, 8.271, 11.7], [7.716, 2.62, 12.295], [2.215, 4.474, 10.868], [0.94, 3.822, 16.226], [6.948, 5.719, 10.719], [1.715, 5.11, 12.277], [3.057, 5.732, 13.0], [2.696, 2.027, 10.639], [10.294, 3.89, 24.569], [3.207, 9.455, 19.362], [10.021, 10.246, 16.817], [10.292, 10.58, 23.044], [5.042, 9.462, 22.756], [6.768, 5.561, 20.85], [5.095, 6.94, 20.478], [5.042, 6.74, 22.557], [5.043, 4.211, 22.747], [6.79, 3.891, 24.566], [1.787, 5.74, 18.838], [8.542, 9.466, 22.751], [5.165, 1.939, 20.439], [6.792, 5.329, 23.037], [10.295, 6.696, 24.509], [10.29, 1.447, 24.521], [4.991, 3.077, 18.711], [1.541, 9.461, 22.752], [10.298, 5.641, 20.943], [3.364, 5.546, 20.891], [1.541, 7.988, 24.141], [3.106, 0.321, 20.855], [3.36, 4.438, 19.124], [8.543, 4.216, 22.755], [6.736, 3.296, 13.439], [1.466, 8.454, 18.855], [8.443, 5.562, 18.775], [6.862, 9.511, 19.279], [5.05, 1.49, 22.56], [8.542, 6.743, 22.554], [3.289, 9.136, 24.571], [10.21, 2.61, 19.693], [10.333, 10.842, 20.924], [4.993, 0.412, 19.077], [6.789, 4.422, 18.706], [1.542, 2.742, 24.146], [8.572, 6.772, 20.386], [5.042, 7.99, 24.144], [7.38, 1.28, 15.203], [2.484, 1.72, 16.38], [10.294, 5.327, 23.038], [3.293, 6.694, 24.513], [1.547, 6.738, 22.555], [10.29, 9.138, 24.568], [3.292, 10.575, 23.043], [10.196, 9.568, 19.222], [6.792, 6.697, 24.512], [6.793, 9.139, 24.57], [8.543, 1.495, 22.56], [1.616, 1.785, 20.478], [1.544, 4.208, 22.751], [1.333, 0.511, 18.809], [3.294, 3.888, 24.568], [3.293, 5.326, 23.038], [8.541, 7.993, 24.139], [5.044, 2.743, 24.142], [3.295, 1.446, 24.512], [8.584, 1.694, 20.472], [1.538, 1.488, 22.563], [6.866, 8.081, 20.674], [5.016, 8.411, 18.96], [6.792, 10.581, 23.045], [7.199, 3.554, 15.697], [3.36, 2.898, 20.708], [3.5, 4.712, 16.919], [8.543, 2.742, 24.146], [6.764, 0.377, 20.901], [2.261, 7.9, 15.523], [6.797, 1.448, 24.52], [4.248, 10.34, 15.008], [10.22, 8.112, 20.599], [1.453, 6.884, 20.438], [4.827, 7.113, 16.468], [8.538, 8.338, 18.725], [5.003, 0.818, 16.988], [7.644, 2.939, 17.49], [2.274, 9.849, 15.539], [9.796, 0.085, 14.046], [0.542, 2.174, 17.564], [5.041, 7.37, 13.357], [10.522, 8.817, 12.317], [5.167, 2.681, 15.432], [5.563, 1.288, 13.677], [8.503, 0.361, 19.025], [6.546, 9.898, 17.088], [10.492, 6.204, 16.991], [4.836, 3.903, 10.798], [3.927, 0.152, 11.729], [5.071, 5.695, 18.867], [6.557, 5.112, 16.611], [1.992, 2.944, 18.715], [8.401, 10.04, 15.554], [6.995, 2.921, 20.269], [2.875, 3.548, 15.461]]}, "run_times": ["melt and quench of 2 cells with the learned potential PET-MAD, 64 runs (166 atoms): 2,063 to 6,003 s each on 4 vCPUs (AMD EPYC, Intel Xeon).", "r²SCAN relaxation, 128 runs (166 atoms): 557 to 3,109 s each on 16 vCPUs (AMD EPYC, Intel Xeon).", "HSE06 single point, 4 runs (166 atoms): 847 to 1,569 s each on 16 vCPUs (AMD EPYC, Intel Xeon)."]}